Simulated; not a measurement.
{"formula": "MgGe0.5Si0.5As2", "space_group": "I-42d", "property": "random alloy", "of": {"alloy": "MgGe1-xSixAs2", "x": 0.5}, "method": {"name": "r²SCAN on a special quasirandom cell of 96 atoms, at 0 K and without the entropy of mixing; the gap is HSE06's without spin–orbit coupling, self-consistent on one k-point, plus what a dense mesh adds in the end members, and with degenerate band edges averaged", "program": "The DFT code, and icet 4.0 for the arrangement", "known_error": "In our tests on 14 alloys of tetrahedral semiconductors, the gap (with spin–orbit coupling, where that was calculated) was on average 0.2 eV narrower than the measured one (mostly at low temperature); outside the nitrides the bowing was on average 0.1 eV off, and usually too small; and six alloys' interaction parameters lay on average 0.03 eV from those fitted to phase diagrams, usually above."}, "notes": ["The gap with spin–orbit coupling is HSE06's, less the 0.05 eV that the coupling takes from the end members' gaps in r²SCAN, in proportion.", "The distances are means over each shared site's 4 nearest atoms."], "caution": "Some of these results are doubtful; see the notes after them.", "structure": {"cell": {"a": 5.939, "c": 10.895}, "sites": [["Mg", "4a", 0, 0, 0], [{"Ge": 0.5, "Si": 0.5}, "4b", 0, 0, 0.5], ["As", "8d", 0.2809, 0.25, 0.125]], "relaxed_in": "r²SCAN", "starting_structure": "one between the relaxed MgGeAs2 and MgSiAs2, both begun in the structure of MgGeAs2, which is a calculated one from the Materials Project"}, "values": {"band_gap_eV": 1.85, "band_gap_with_spin_orbit_eV": 1.8, "gap_type": "direct", "valence_top_at": "Γ", "conduction_bottom_at": "Γ", "end_members_gaps_in_this_structure_eV": {"MgGeAs2": 1.51, "MgSiAs2": 1.81}, "mixing_energy_meV_per_atom": 0.6, "interaction_parameter_eV_per_shared_site": 0.01, "formation_energy_eV_per_atom": -0.39, "density_g_per_cm3": 3.88, "volume_Å3_per_atom": 24.02, "volume_above_vegards_law_percent": 0.0, "mean_nearest_neighbour_distances_Å": {"Ge–As": 2.43, "Si–As": 2.36}}, "ground_state": {"method": "r²SCAN", "program": "dft", "energy_above_hull_meV_per_atom": 5}, "notes_on_the_results": {"notes": ["The gap lies 0.19 eV above the line between the end members', probably because one band edge is a different state in each end member, and the two states cross in between: in four of seven chalcopyrite alloys with Si, our gaps first rose steeply with x, and then far less or not at all. The bowing is then taken between unlike states.", "Among measured and predicted phases the hull is of MgSiAs2 (I-42d), Mg3As2 (Ia-3), GeAs (C2/m) and GeAs2 (Pbam), and lies 4 meV per atom below the end members in this structure, from which the mixing energy is taken.", "The structure is the supercell's average, in MgGeAs2's symmetry, and the atoms lie up to 0.08 Å from its sites. A learned potential took the relaxation's first steps, and DFT finished it.", "The formation energy is relative to hcp Mg, diamond Si, diamond Ge and black As (not its usual form)."]}, "run_times": {"this_property": ["r²SCAN single point, 2 runs (8 atoms): 14 s (200 k-points) and 26 s (75 k-points, spin-polarised) on 4 vCPUs (Intel Xeon Platinum 8488C).", "r²SCAN relaxation (8 atoms, 75 k-points, 5 steps): 11 s on 4 vCPUs (Intel Xeon 6975P-C).", "r²SCAN single point with band energies, 2 runs (8 atoms, 75 k-points): 7 s (bands at 14 k-points) and 12 s (bands at 49 k-points) on 4 vCPUs (Intel Xeon 6975P-C).", "The learned potential PET-MAD, first guess at the structure, which DFT may not use (8 atoms): 13 s on 4 vCPUs (AMD EPYC).", "r²SCAN single point, 4 runs (8 atoms): from 9 s (75 k-points, spin-polarised) to 11 s (96 k-points) on 4 vCPUs (AMD EPYC), summing to 40 s.", "r²SCAN relaxation (8 atoms, 75 k-points, 5 steps): 10 s on 4 vCPUs (AMD EPYC).", "r²SCAN relaxation (96 atoms, 2×2×2 k-mesh, 4 steps): 2.1 min on 16 vCPUs (AMD EPYC).", "r²SCAN single point with band energies, 4 runs (8 atoms): from 7 s (12 k-points, bands at 5 k-points) to 10 s (75 k-points, bands at 38 k-points) on 4 vCPUs (AMD EPYC), summing to 32 s.", "r²SCAN single point with band energies (96 atoms, 1 k-point, bands at 1 k-point): 22 s on 16 vCPUs (AMD EPYC).", "The learned potential PET-MAD, relaxations of the shaken end members, with the choice of their supercell (96 atoms): 54 s on 4 vCPUs (AMD EPYC).", "HSE06 single point with band energies, 4 runs (8 atoms, bands at 5 k-points): from 18 s (12 k-points) to 26 s (75 k-points) on 16 vCPUs (AMD EPYC), summing to 86 s.", "icet and the learned potential PET-MAD, search for a special quasirandom structure, and its relaxation to start DFT from (96 atoms): 41 s on 4 vCPUs (AMD EPYC).", "r²SCAN+SOC single point with band energies, 2 runs (8 atoms, 12 k-points, bands at 5 k-points): 15 to 17 s each on 4 vCPUs (AMD EPYC).", "HSE06 single point with unfolded bands (96 atoms, 1 k-point, bands at 1 k-point): 10 min on 32 vCPUs (AMD EPYC).", "Together these used 6.7 vCPU-hours.", "Its runs, timed or not, include those on its pure end members."]}}